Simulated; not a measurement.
{"formula": "BaPt2Zn5", "space_group": "Immm", "property": "electric field gradients and quadrupole couplings", "method": {"name": "r²SCAN", "program": "dft", "known_error": "These runs use's own PAW data, which differ from the ground state's."}, "notes": ["The gradients are for atoms at rest. Vzz is the tensor's principal value of largest size. A coupling is the size of eQVzz/h, for the isotope's tabulated quadrupole moment Q (Stone, IAEA, INDC(NDS)-0833, 2021). A site's number counts its element's sites in the structure's order.", "Spin–orbit coupling is left out, which can move the gradients at and beside Pt. In our tests it moved some heavy elements' by next to nothing, and Bi's in Bi₂Se₃ by over half.", "We haven't compared a gradient at Pt with measurement, so the known error doesn't cover it."], "caution": "Some of these results are doubtful; see the notes after them.", "structure": {"cell": {"a": 4.334, "b": 7.407, "c": 10.425}, "sites": [["Ba", "2a", 0, 0, 0], ["Pt", "4j", 0.5, 0, 0.2671], ["Zn", "2d", 0.5, 0, 0.5], ["Zn", "8l", 0, 0.178, 0.3123]], "relaxed_in": "r²SCAN", "starting_structure": "a calculated one from the Alexandria database"}, "values": {"sites": {"Ba": {"Vzz_1e21_V_per_m2": 10.8, "asymmetry": 0.98, "isotope": "137Ba", "quadrupole_coupling_size_MHz": 61.5, "highest_NQR_line_MHz": 35.3}, "Pt": {"Vzz_1e21_V_per_m2": 4.47, "asymmetry": 0.05, "Vzz_axis": "along c (towards a neighbouring Zn)"}, "Zn1": {"Vzz_1e21_V_per_m2": -13.1, "asymmetry": 0.03, "isotope": "67Zn", "quadrupole_coupling_size_MHz": 38.8, "highest_NQR_line_MHz": 11.6}, "Zn2": {"Vzz_1e21_V_per_m2": 9.81, "asymmetry": 0.2, "isotope": "67Zn", "quadrupole_coupling_size_MHz": 29.0, "highest_NQR_line_MHz": 8.61}}}, "ground_state": {"method": "r²SCAN", "program": "dft", "energy_above_hull_meV_per_atom": 51, "magnetic_order": "none"}, "notes_on_the_results": {"notes": ["At Pt, a coarser mesh of k-points changes the gradient by 6%.", "By Löwdin's projections in the DFT code, Pt's d orbitals hold 9.37 electrons, and dxy + dx²−y² − (dxz + dyz)/2 − dz² is +0.01, with z along the axis of Vzz. These counts move charge from anions to cations, so they compare only between sites with like neighbours, and to about 0.03 electron. A positive imbalance makes Vzz more positive, but uneven p orbitals, which aren't counted, often outweigh it.", "The gradient at Pt is what is left of large parts that cancel.", "At Ba, Zn1 and Zn2, a coarser mesh of k-points may change the gradient by up to a quarter, or by 0.04 × 10²¹ V/m² where it is small.", "Where the asymmetry is near 1, Vzz's sign and axis say little."]}, "run_times": {"this_property": ["r²SCAN single point with electric field gradients (8 atoms, 2,304 k-points): 3.8 min on 4 vCPUs (Intel Xeon).", "r²SCAN single point with electric field gradients on a coarser k-mesh as a check (8 atoms, 1,080 k-points): 56 s on 4 vCPUs (Intel Xeon).", "r²SCAN single point (8 atoms, 540 k-points): 50 s on 4 vCPUs (Intel Xeon).", "Together these used 22 vCPU-minutes."]}}